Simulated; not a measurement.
{"formula": "Rb2CrAgH6", "space_group": "P-3m1", "property": "band gap", "method": {"name": "HSE06, without phonons or spin–orbit coupling", "program": "dft", "known_error": "In our tests on 44 magnetic insulators of 3d metals, HSE06 missed the measured gap, mostly an edge of absorption, by 0.7 eV on average, and was usually too wide."}, "notes": ["Whether the gap is direct is judged in the zone of the magnetic cell, which is twice as large as the crystal's primitive cell and folds its bands.", "HSE06 can open a false gap in a magnetic chalcogenide, pnictide or intermetallic compound of V, Cr, Fe, Co or Ni that is really a metal, or make a real gap far too wide: in one of our tests three times the measured one.", "Excitations within a partly filled d shell can absorb light far below this gap.", "The remaining notes are on the crystal's structure and ground state.", "r²SCAN can choose the wrong magnetic order, or give one to a crystal that really has none."], "values": {"band_gap_eV": 3.11, "gap_type": "indirect", "least_direct_gap_eV": 3.38}, "structure": {"cell": {"a": 6.003, "c": 5.28}, "sites": [["Rb", "2d", "1/3", "2/3", 0.2379], ["Cr", "1a", 0, 0, 0], ["Ag", "1b", 0, 0, 0.5], ["H", "6i", 0.1347, 0.8653, 0.7995]], "relaxed_in": "r²SCAN", "starting_structure": "a calculated one, made by putting other elements into a structure from the Materials Project or the Crystallography Open Database and relaxing it with the learned potential PET-OMat"}, "ground_state": {"method": "r²SCAN", "program": "dft", "energy_above_hull_meV_per_atom": 47, "band_gap_eV": 2.08, "magnetic_order": "antiferromagnetic"}, "run_times": {"this_property": ["HSE06 single point with band energies (20 atoms, 24 k-points, bands at 5 k-points, spin-polarised): 38 s on 16 vCPUs (Intel Xeon)."]}}